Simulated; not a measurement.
{"formula": "Nd2Co15Ga2", "space_group": "R-3m", "property": "plasma frequency and Fermi velocity", "method": {"name": "r²SCAN", "program": "Our DFT code and BoltzTraP2 26.3.1", "known_error": "In our tests on 28 metals, its plasma frequencies missed the measured ones by 13% in the median and were mostly too high, most of all in the magnets Fe and FeSn, at 1.7 and 2.6 times the measured."}, "notes": ["BoltzTraP2 interpolated the bands from 672 irreducible k-points. The sums over the Fermi surface are at 300 K, without spin–orbit coupling. The plasma frequency is Drude's, unscreened. All electrons are taken to have one mean free path λ, which isn't calculated. Correlations that make electrons heavier are left out.", "These are the figures of the magnetic order that is given, and can change much with that order.", "The remaining notes are on the crystal's structure and ground state.", "Nd is calculated as trivalent, with its 4f electrons held in the core, so their moment and levels are left out. Its PAW file is pslibrary's, regenerated with an added f projector that was set by agreement with VASP.", "r²SCAN puts the magnetic metals Cr, Fe and Co too low in energy beside many of their compounds, so one that has been made can seem unstable, most of all where that element is among its competing phases.", "r²SCAN can give a metal moments that are too large, or that the real one lacks, and can choose the wrong order."], "structure": {"cell": {"a": 8.408, "c": 12.302}, "sites": [["Nd", "6c", 0, 0, 0.3516], ["Co", "9d", 0.5, 0, 0.5], ["Co", "18f", 0.2833, 0, 0], ["Co", "18h", 0.1671, 0.8329, 0.1825], ["Ga", "6c", 0, 0, 0.1045]], "relaxed_in": "r²SCAN", "starting_structure": "a calculated one from the Materials Project"}, "values": {"plasma_frequency_eV": 3.1, "rms_fermi_velocity_1e5_m_per_s": 2.71, "resistivity_times_mean_free_path_1e-16_ohm_m2": 18.4, "lowest_plasma_frequency_eV": 2.93, "highest_plasma_frequency_eV": 3.41, "resistivity_times_mean_free_path_along_best_axis_1e-16_ohm_m2": 17.3, "resistivity_times_mean_free_path_along_worst_axis_1e-16_ohm_m2": 19.0, "spin_polarisation_of_current_percent": 58}, "ground_state": {"method": "r²SCAN", "program": "our DFT code", "energy_above_hull_meV_per_atom": 105, "magnetic_order_without_4f_moments": "ferromagnetic"}, "notes_on_the_results": {"notes": ["The plasma frequency is 2.93 eV in the ab plane and 3.41 along c, with a root mean square of 3.10.", "The resistivity times λ is 19.0 × 10⁻¹⁶ Ω m² in the ab plane and 17.3 along c, with a harmonic mean of 18.4.", "The mean plasma frequency is 2.76 eV for the majority spin and 1.41 eV for the minority spin, which add in squares. In these sums the two spins have 0.16 and 0.50 states per eV and atom, with root-mean-square velocities of 4.94 and 1.42 × 10⁵ m/s. With one relaxation time, the current's spin polarisation is 58%, in favour of the majority spin."]}, "run_times": {"this_property": ["Our DFT code, r²SCAN single point with band energies, 13 runs (19 atoms, 400 k-points, spin-polarised): from 38 s (bands at 50 k-points) to 82 s (bands at 160 k-points) on 16 vCPUs, summing to 13 min.", "BoltzTraP2, band interpolation and Boltzmann transport, 4 runs (19 atoms): from 6 s (21 bands, 50 irreducible k-points) to 13 s (22 bands, 672 irreducible k-points) on 4 vCPUs (Intel Xeon), summing to 34 s.", "Together these used 3.6 vCPU-hours."]}}